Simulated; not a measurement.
{"formula": "Be4Te3Se", "space_group": "P-4m2", "property": "dielectric response", "method": {"name": "r²SCAN perturbation theory, at 0 K", "program": "dft", "known_error": "In our tests against measurements, in r²SCAN, electronic permittivities of main-group and closed-shell compounds were typically 4% too high (65 crystals), and static ones under 20 were 4% off (85, mostly measured at room temperature)."}, "notes": ["The indices and the reflectance, at normal incidence, hold well below the gap and above the vibrations, and the polarisability is by Clausius and Mossotti's relation. A single permittivity is a mean over directions, and the single index and the reflectance follow from the mean electronic permittivity. The principal indices are listed lowest first, and the birefringence is their spread.", "Tensors have x along a and y in the plane of a and b, and a Born tensor is that of the atom at its site's listed position, with a row for each direction of the field. An element's sites are numbered in the structure's order.", "The listed frequencies are harmonic, at Γ and transverse, with each degenerate set given once. Stability away from Γ wasn't calculated.", "The static permittivity is for a cell that keeps its shape, so it leaves out any part from a piezoelectric strain.", "The values leave out spin–orbit coupling.", "The remaining notes are on the crystal's structure and ground state.", "The gap in r²SCAN is typically 20 to 30% too narrow, by our tests.", "With spin–orbit coupling a gap in r²SCAN is usually too narrow, so it needn't be nearer the real one than the gap without."], "caution": "Some of these results are doubtful; see the notes after them.", "values": {"static_permittivity": 8.19, "electronic_permittivity": 6.6, "ionic_permittivity": 1.59, "refractive_index": 2.57, "principal_refractive_indices": [2.569, 2.57, 2.57], "birefringence": 0.001, "reflectance_below_the_gap": 0.193, "electronic_polarisability_Å3_per_formula_unit": 26.4, "static_permittivity_tensor": [[8.24, 0, 0], [0, 8.24, 0], [0, 0, 8.09]], "electronic_permittivity_tensor": [[6.6, 0, 0], [0, 6.6, 0], [0, 0, 6.6]], "born_charges_e": [{"site": "Be1", "mean": 1.36, "tensor": [[1.33, 0, 0], [0, 1.36, 0], [0, 0, 1.4]]}, {"site": "Be2", "mean": 1.64, "tensor": [[1.55, 0, 0], [0, 1.75, 0], [0, 0, 1.62]]}, {"site": "Te1", "mean": -1.35, "tensor": [[-1.33, 0, 0], [0, -1.33, 0], [0, 0, -1.39]]}, {"site": "Te2", "mean": -1.38, "tensor": [[-1.29, 0, 0], [0, -1.37, 0], [0, 0, -1.47]]}, {"site": "Se", "mean": -1.9, "tensor": [[-2.0, 0, 0], [0, -2.0, 0], [0, 0, -1.71]]}], "infrared_active_frequencies_cm-1": [80, 86, 118, 130, 177, 370, 435, 450, 463, 470, 531], "permittivity_that_each_adds": [0.0, 0.0, 0.0, 0.0, 0.0, 0.32, 0.01, 0.0, 0.5, 0.75, 0.0], "other_optical_frequencies_cm-1": [120, 527, 552], "highest_polar_longitudinal_frequency_cm-1": 531}, "structure": {"cell": {"a": 3.92, "c": 11.049}, "sites": [["Be", "2g", 0, 0.5, 0.13], ["Be", "2g", 0, 0.5, 0.6103], ["Te", "1a", 0, 0, 0], ["Te", "2f", 0.5, 0.5, 0.2595], ["Se", "1d", 0, 0, 0.5]], "relaxed_in": "r²SCAN", "starting_structure": "a calculated one, made by putting other elements into a structure from the Materials Project or the Crystallography Open Database and relaxing it with the learned potential PET-OMat"}, "ground_state": {"method": "r²SCAN", "program": "dft", "energy_above_hull_meV_per_atom": 28, "magnetic_order": "none"}, "notes_on_the_results": {"notes": ["The k-mesh may be coarse for the vibrations. It wasn't refined further, since a small error in their forces would change the static permittivity by under 4%.", "Of the 1.59 that the ions add to the mean permittivity, 0.75 comes from the vibration at 470 cm⁻¹ (kinetic energy 94% Be), 0.50 from that at 463 cm⁻¹ (92% Be) and 0.32 from that at 370 cm⁻¹ (91% Be). The polar vibrations' mean frequency, weighted by what each adds and taken over inverse squares, is 441 cm⁻¹. That leaves out those under 370 cm⁻¹, which together add only 0.01.", "The lowest optical vibration's kinetic energy is 94% Te, and the highest one's 100% Be."]}, "run_times": {"this_property": ["r²SCAN DFPT Γ-point phonons, permittivity and Born charges with their ground state (8 atoms, 100 k-points, further k-points of its own for the field's response): 30 s on 16 vCPUs (AMD EPYC)."]}}